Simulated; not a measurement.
{"formula": "Y4Ag2GaAl", "space_group": "R-3m", "property": "surface energy and work function", "of": {"face": "(0 0 0 1)", "terminations": ["Ag, with Y at 0.85 Å beneath it as cut", "Y, with Ga at 1.00 Å beneath it as cut"]}, "method": {"name": "r²SCAN on a slab", "program": "dft", "known_error": "In our r²SCAN tests, work functions were 0.2 eV too low on average and up to 0.7 (37 faces of 16 crystals), and five elements' mean surface energies within 21% of measurement; compounds' are untested."}, "notes": ["The surface stress is rough: in our test on one face of a metal, it went from 0.8 to 1.9 N/m with the mesh and the thickness.", "The cut breaks 17.6 Y–Ag (3.20 to 3.23 Å), 13.2 Y–Y (3.61 Å), 4.4 Y–Al (3.18 Å) and 4.4 Y–Ga (3.08 Å) bonds per nm², for the two new faces together.", "The slab's two sides differ, so its energy and stress are their means, and any pair of numbers is in the order of the terminations.", "The slab is bare and stoichiometric. A learned potential (PET-OMat) chose its cut and starting positions, from which r²SCAN relaxed it, with its middle held. A reconstruction may have been missed, and no other thickness was tried."], "structure": {"cell": {"a": 5.12, "c": 25.112}, "sites": [["Y", "6c", 0, 0, 0.1227], ["Y", "6c", 0, 0, 0.3732], ["Ag", "6c", 0, 0, 0.2446], ["Ga", "3a", 0, 0, 0], ["Al", "3b", 0, 0, 0.5]], "relaxed_in": "r²SCAN", "starting_structure": "a calculated one from the Alexandria database", "slab": {"atoms": 16, "thickness_A": 16.7, "surface_cell": {"a": 5.12, "b": 5.12, "gamma": 120.0}}}, "values": {"mean_surface_energy_J_per_m2": 1.17, "work_function_eV": [3.34, 2.57], "mean_tensile_surface_stress_averaged_over_directions_N_per_m": 1.2, "outer_atoms_move_out_from_slab_middle_A": [{"Ag": -0.29}, {"Y": -0.12}]}, "ground_state": {"method": "r²SCAN", "program": "dft", "energy_above_hull_meV_per_atom": 16, "magnetic_order": "none"}, "notes_on_the_results": {"notes": ["Another cut of this face gives 1.18 J/m², as the mean of its two sides."]}, "run_times": {"this_property": ["The learned potential PET-OMat, first guess at the structure, which DFT may not use (8 atoms): 10 s on 4 vCPUs (AMD EPYC).", "The learned potential PET-OMat, screening and relaxations of candidate slabs, 3 runs (at most 112 atoms): from 26 s (1 face) to 4.2 min (14 faces) on 16 vCPUs (AMD EPYC), summing to 5.2 min.", "r²SCAN relaxation in a fixed cell, 5 runs (cell with vacuum): from 23 s (16 atoms, 64 k-points, 5 steps) to 3.9 min (48 atoms, 20 k-points, 6 steps) on 16 vCPUs (Intel Xeon), summing to 12 min.", "r²SCAN single point, 9 runs: from 21 s (16 atoms, 121 k-points, cell with vacuum) to 2.7 min (48 atoms, 42 k-points, cell with vacuum) on 16 vCPUs (Intel Xeon), summing to 13 min.", "r²SCAN single point (8 atoms, 968 k-points): 84 s on 4 vCPUs (Intel Xeon).", "Together these used 8.1 vCPU-hours.", "These runs were for 5 cuts of its faces together."]}}